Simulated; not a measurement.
{"formula": "La4Ag3", "space_group": "I4/mmm", "property": "Bader charges", "method": {"name": "r²SCAN, with Bader's analysis of the density", "program": "our DFT code", "known_error": "In our tests on over 100 crystals, our DFT code's and VASP's mean charges of an element differed by 0.01 e in the median, and by about 0.3 e at most, in perchlorates, where our DFT code's match a calculation with all the electrons."}, "notes": ["Sites are numbered by element in the order of the structure's list, and are given only where an element's atoms differ by 0.05 e or more.", "A Bader charge is not an oxidation state: in a salt it's usually smaller, and in an alloy it also counts how the atoms share the space.", "Our own script averages the atoms' charges, and gives any maximum of the density on a bond between two like atoms of a non-metal or metalloid to those atoms.", "Electrons between the atoms, as in an electride, count as an atom's unless the density has a maximum there.", "The remaining notes are on the crystal's structure and ground state.", "r²SCAN can give a metal moments that are too large, or that the real one lacks, and can choose the wrong order."], "structure": {"cell": {"a": 3.853, "c": 27.975}, "sites": [["La", "4e", 0, 0, 0.1624], ["La", "4e", 0, 0, 0.4333], ["Ag", "2a", 0, 0, 0], ["Ag", "4e", 0, 0, 0.2754]], "relaxed_in": "r²SCAN", "starting_structure": "a calculated one from the Alexandria database"}, "values": {"mean_charges_e": {"La": 0.78, "Ag": -1.03}, "charges_of_unlike_sites_e": {"La1": 0.87, "La2": 0.68, "Ag1": -1.43, "Ag2": -0.84}, "mean_basin_volumes_Å3": {"La": 30.5, "Ag": 28.6}}, "ground_state": {"method": "r²SCAN", "program": "our DFT code", "energy_above_hull_meV_per_atom": 62, "magnetic_order": "ferromagnetic"}, "run_times": {"this_property": ["Our DFT code, r²SCAN single point with Bader charges (7 atoms, 484 k-points, spin-polarised): 95 s on 4 vCPUs (Intel Xeon)."]}}